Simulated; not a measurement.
{"film": "amorphous In–Ga–Zn oxide (In:Ga:Zn = 1:1:2)", "defect": "one added F", "series": "Added F atoms in amorphous In–Ga–Zn oxide (In:Ga:Zn = 1:1:2), from site to site", "method": "Plane-wave PAW DFT in our DFT code, at the one k-point (¼, ¼, ¼) and at the film's own fixed lattice. r²SCAN found the structures, with the middle of a smooth cutoff at 330 eV in the searches and then at 540 eV. HSE06, DD-PBE0 and HISS are single points at those structures, at 510 eV. DD-PBE0 has 1/ε∞ = 0.28 of exact exchange, by the film's calculated ε∞, and HISS is a double range-separated hybrid. An even number of electrons was relaxed without spin, and then tested for a lower magnetic state in r²SCAN, but not in the hybrids. \"HSE06, relaxed\" is no single point, but has each structure converged again in HSE06. At each charge DFT relaxed starting structures about the site. Where a first round of those gave a form of the wanted sort, with an even number of electrons, a learned potential proposed more. The lowest form of that sort was taken, which needn't be the lowest in the cell. Where hops were searched, it then settled, step by step, into any lower minimum that it reaches with its charge kept, either over less than 0.2 eV or, if that minimum is no hop away, by a way no higher than its lowest hop. The film wasn't annealed about it. Only the ion F⁻ was searched, between the film's atoms or in the place of an O that it pushes out. The first starts lay within about 3.5 Å of the chosen O, and were followed wherever they relaxed to. A formation energy has the Fermi level at the same method's conduction edge, counts F from ½F₂ at rest, and has Kumagai and Oba's correction for a charge's images. The edges are from a 2×2×2 mesh through Γ. Electrons that spread over more than a quarter of the atoms are the band's, and give no value. Atoms' charges and spins, lengths and harmonic wavenumbers are r²SCAN's, the last with all but the defect's own atoms held. A free energy adds the ideal gases, those atoms' modes and an O₂'s spin states, less the chosen O's three modes for each O of the film that those atoms include or replace, and no other change in the film's vibrations or edges. To see whether the glass itself had relaxed, each of r²SCAN's forms was undone and relaxed, which can miss a gain. A form one hop away wasn't, and may include one. It's the end of a hop that was recorded, and others may end lower. In, Ga and Zn count as bonded to O, F or N within 2.65, 2.35 and 2.5 Å, and to Cl within 0.35 more. Two anions are bonded within 2.1 Å, or 2.3 with Cl. A metal's count of O leaves out an added O₂. Its bond to O is broken or made if it passes that length by 0.15 Å on both sides. Coordinates are in Å from the middle of the defect's anions, or from the O that has most of a lone hole, as are a form's distances to the chosen site and to other forms. The film's change leaves out any atom that is added or taken out, with its bonds.", "film's_making": "The film is modelled by 8 cubic, periodic and stoichiometric cells of 162 atoms, with no surface and no hydrogen of their own. A learned potential cooled each from a melt, at 30 K/ps from 1,900 to 700 K, at no pressure. Most compositions were cooled more slowly, but those like this one then tend to crystallise. r²SCAN relaxed the cells to zero pressure, though a cube keeps a shear stress of about 1 GPa, and aged them: it put a vacancy (neutral, and +2) or a proton at each O, or a hydride beside each metal atom, relaxed, undid that and relaxed again, and kept any form that was over 0.04 eV lower with no O–O or metal–metal bond. A wider search can still find lower ones. A sputtered or ALD film isn't made so, and its structure may differ.", "known_errors": "At 30 sites of ten such defects in three compositions, r²SCAN's search was repeated with up to twice the starts and other random shakes. Of their 55 forms, 51 kept their energy within 0.05 eV. The other four differed by 0.3 to 0.5 eV (20 to 35% of r²SCAN's mean gap), two each way, so a search can miss a lower form. In cells four times as large, relaxed again in r²SCAN at the lower cutoff and with no new search, 55 formation energies moved by 0.13 eV, and 39 levels by 0.12 (root mean squares; both about 9% of that gap). Those of charged added O, of two holes and of two trapped electrons moved by up to 0.5. At the same structures, 16 r²SCAN levels differed in VASP by 0.04 eV, and 47 formation energies by 0.08 (root mean squares; 3 and 6% of that gap).", "lab_check": "No energy or level of this defect in an amorphous film was compared with a measurement, so those and their trends with composition are unchecked. In crystals, the enthalpies of making ZnF₂ and GaF₃ from their metals' oxides and F₂, with O₂ given off, were compared with measured ones, at 298 K and with r²SCAN's harmonic modes. HSE06's were 2.5% off (0.05 eV for each F; a root mean square), within our bar of 0.2 eV, r²SCAN's and DD-PBE0's 3%, and HISS's 6%. HSE06's gap of amorphous InGaZnO₄ is 21% under measured ones, and DD-PBE0's and HISS's are 8 to 9% over.", "cell": {"atoms": "In18 Ga18 Zn36 O90", "side_Å": 12.83, "film's_density_g/cm³": 5.67}, "site": "cell 5, site 159, an O that was chosen at random, apart from its cell's others", "cell's_gap_eV": {"r²SCAN": 1.43, "HSE06": 2.56, "DD-PBE0": 3.55, "HISS": 3.47, "HSE06, relaxed": 2.6}, "calculated_static_permittivity_in_the_correction": 11.5, "charges": [{"charge": "−1", "starting_structures": "45", "it_is": "a fluoride ion", "its_anions": [{"atom": "F", "its_metals_(and_how_many_O_each_has)": "Zn at 2.05 Å (3 O), In at 2.12 Å (5 O)", "Bader_charge_e": -0.81}], "from_the_chosen_site_Å": 5.39, "film's_change": {"furthest_move": "Zn by 0.44 Å"}, "atoms_within_3.5_Å_xyz": "F 0.00 0.00 0.00; Zn 1.32 -0.72 -1.38; In -1.84 0.58 0.88; O -1.06 -0.74 2.42; O -2.32 0.63 -1.34; O 2.74 0.19 -0.44; O -1.11 2.51 0.95; O -0.13 -0.77 -2.85; O 1.00 -2.61 -1.14; Zn 0.66 -0.05 2.96; Ga 2.75 -0.10 1.34; O 1.82 1.29 2.22; O 1.80 -1.53 2.12; Ga -1.39 0.61 -2.92", "its_own_atoms'_wavenumbers_cm⁻¹": [427, 196, 139], "formation_energy_eV": {"r²SCAN": -3.18, "HSE06": -3.14, "DD-PBE0": -3.59, "HISS": -3.71, "HSE06, relaxed": -3.17}, "of_which_the_images'_correction_in_r²SCAN_eV": 0.12, "to_add_for_a_free_energy_eV": {"against": "1 bar of F₂", "100 °C": 0.31, "250 °C": 0.42}}], "note_on_the_runs": "A run of rough relaxations has up to four, with the time of all and the steps of the longest.", "run_times": ["rough r²SCAN relaxations of a search, in our DFT code, 13 runs (162 to 163 atoms): 73 to 1,671 s each on 4 vCPUs (AMD EPYC, Intel Xeon).", "relaxations with a learned potential, and not DFT (163 atoms): 4 s on one shared H100.", "r²SCAN relaxation and single point, in our DFT code, 2 runs (162 to 163 atoms): 205 to 338 s each on 8 vCPUs (AMD EPYC, Intel Xeon).", "single points in HSE06, DD-PBE0, HISS, with the search for lower states, in our DFT code (163 atoms): 40 s on one H100.", "HSE06 relaxation and single point, in our DFT code (163 atoms): 25 s on one H100.", "r²SCAN force constants by finite differences, in our DFT code, 2 runs (162 to 163 atoms): 311 to 851 s each on 8 vCPUs (AMD EPYC, Intel Xeon).", "the molecule F₂ in each method, with its modes, in our DFT code (2 atoms): 385 s on 8 vCPUs (Intel Xeon).", "rough r²SCAN relaxations of a search, in our DFT code (162 atoms): 54 s on 8 vCPUs (AMD EPYC).", "single points in HSE06, DD-PBE0, HISS, with the search for lower states, in our DFT code (162 atoms): 36 s on one H200.", "HSE06 relaxation and single point, in our DFT code (162 atoms): 22 s on one H200.", "single points in r²SCAN, HSE06, DD-PBE0, HISS, with the search for lower states, in our DFT code (162 atoms): 134 s on one H200.", "single points in HSE06, with the search for lower states, in our DFT code (162 atoms): 33 s on one H200."]}